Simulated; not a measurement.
{"material": "amorphous SiO₂/largely crystalline HfO₂ with an oxide layer of 50% B and 50% P", "family": "dipole layers between amorphous silica and largely crystalline hafnia", "design": {"dopant": "P", "codopant": "B", "share": 50}, "added_cations_1e14_per_cm2": {"B": 3.63, "P": 3.63}, "method": "Learned potentials made this structure. NEP89 quenched the two films, and PET-MAD relaxed them, and then, with every mass set to 25 u, melted the middle of the stack at 5000 K, held it at 3200 K for 4.5 ps, cooled it to 1400 K in 9 ps and then to 100 K, and relaxed it. r²SCAN at 500 eV (PAW, Γ point, dipole correction) then relaxed it for up to 12 steps, towards 0.12 eV/Å. Atoms tagged 0 stayed where the potentials put them, and those tagged 2 moved as one body. The undoped stacks' and crystalline oxides' values were calculated beforehand in the DFT code, with the same PAW files. A threshold shift is the vacuum step of a blank, which is the same stack with a layer of HfO₂, less this stack's. In trials with P alone, no chain of bonds joined the silica to the hafnia in 3 of 16 cells. The shift of such a cell is that of two separate faces with the oxide between them, and not of a bonded gate stack.", "check_against_measurements": "This method missed its check: for six elements, differences between mean shifts were 0.32 V off, where 0.25 was allowed and predicting no change gives 0.44. That supports a large change's direction, and not its size. The other quantities are unchecked. No measured shift was compared for B. No measured shift was compared for P.", "limits": "There is no silicon channel, gate metal or fixed charge, and the layer was put at the interface by hand. The potentials have no explicit long-range electrostatics. PET-MAD's energies favour large dipoles more than r²SCAN's do, so it probably exaggerates differences between layers. The slab's free faces can set its gap. The melt's height is fixed by an assumed volume for each oxide, which the added thickness mostly repeats.", "note": "This is one small glass. Its step scatters from glass to glass by 0.6 to 1.2 V, depending on the layer, so only the mean of many is a prediction. A state's shares are as the DFT code divides it among the atoms, and another division would give other shares.", "zero_of_the_shifts": "The blank only adds HfO₂ to HfO₂, which should shift nothing, yet its vacuum step lies 0.26 ± 0.05 V from that of the stack with no layer, for an unknown cause. So the zero of these shifts is unsure by about that much, and those from the blank were mostly more negative than the measured ones.", "threshold_shift_of_all_cells_V": {"mean": -0.343, "standard_error": 0.113, "cells": 126, "mean_from_the_stack_with_no_layer": -0.078}, "r2SCAN": {"vacuum_step_hafnia_less_silica_eV": -2.757, "slab_gap_eV": 3.736, "highest_filled_state_shares": {"Si": 0.03, "O": 0.96, "Hf": 0.0, "P": 0.0, "B": 0.0}, "lowest_empty_state_shares": {"Si": 0.0, "O": 0.39, "Hf": 0.61, "P": 0.0, "B": 0.0}, "threshold_shift_V": 1.23, "largest_force_left_eV_per_angstrom": 0.079, "dopants": {"B": {"effective_coordination_number": 2.96, "oxygen_bond_angstrom": 1.366, "share_of_its_oxygens_on_Si": 0.17, "share_of_its_oxygens_on_Hf": 0.75}, "P": {"effective_coordination_number": 3.81, "oxygen_bond_angstrom": 1.532, "share_of_its_oxygens_on_Si": 0.0, "share_of_its_oxygens_on_Hf": 0.71}}, "Si_O_Si_bridges": 47, "oxygens_on_one_Si": 2, "O_O_bonds": 0}, "structure_from_the_learned_potentials": {"cell_angstrom": [10.5, 10.5, 30.0], "elements": "Si Si O O Si O Si O Si Si O O O O O O Si O O Si O O Si O O O O O Si O O O O Si O O Si Si O O Si O Si Si O O Si Si O O O O O O Si O O O O O O O Si O O Si O Si Si O O Si O O O Hf Hf O Hf Hf O Hf Hf O O O O O O Hf O O O O O O O O O Hf Hf O O O Hf Hf O O O Hf O O O O Hf O Hf O O Hf Hf O Hf Hf Hf Hf O O O O O Hf O Hf O O O O O Hf O O O Hf O O O O P O P O O O O B O O O O O O B O B B P P", "tags": "101011110001111000100001101100000001100111100011101010011100011000010001112212221112122122111221222121121112122221211122121121211122221121211122111111111111111111111111", "positions_angstrom": [[0.686, 4.222, 12.13], [3.743, 7.962, 6.407], [9.278, 7.829, 12.884], [6.683, 7.696, 8.302], [9.116, 6.469, 12.012], [1.195, 7.783, 9.751], [6.331, 9.559, 12.223], [2.712, 5.63, 9.458], [7.82, 4.75, 7.46], [2.595, 2.684, 7.736], [5.491, 1.182, 6.573], [2.801, 0.22, 12.522], [4.892, 5.377, 12.698], [5.361, 0.159, 12.962], [6.08, 9.77, 10.606], [7.615, 5.301, 8.978], [2.109, 6.927, 8.716], [10.08, 1.79, 8.572], [6.01, 6.638, 10.7], [6.416, 6.373, 9.186], [4.412, 10.348, 8.535], [3.906, 3.559, 8.055], [4.159, 0.345, 6.999], [7.885, 9.988, 12.532], [6.045, 8.033, 12.737], [9.396, 4.462, 7.296], [3.982, 1.261, 18.312], [4.191, 2.659, 12.854], [6.806, 7.455, 6.69], [1.114, 6.364, 7.584], [6.284, 1.548, 9.07], [2.072, 2.208, 9.172], [2.573, 7.153, 5.554], [4.028, 4.717, 9.176], [5.128, 5.672, 8.523], [0.321, 3.519, 10.68], [10.079, 8.054, 9.804], [6.64, 1.864, 7.504], [7.368, 5.939, 6.434], [2.31, 4.39, 12.327], [1.236, 0.616, 12.527], [10.487, 5.66, 12.201], [9.358, 9.336, 12.315], [9.496, 8.738, 6.762], [3.752, 9.564, 6.107], [1.523, 3.654, 7.063], [4.17, 1.095, 12.345], [0.606, 2.135, 9.847], [4.351, 4.03, 10.591], [0.493, 5.216, 5.367], [7.692, 5.796, 12.37], [6.892, 3.44, 7.227], [10.35, 3.533, 13.377], [9.544, 8.254, 8.323], [1.056, 6.641, 5.992], [9.19, 6.866, 10.434], [9.739, 9.334, 10.727], [4.368, 1.214, 10.753], [3.296, 7.754, 7.971], [2.926, 1.389, 6.846], [8.011, 1.134, 7.107], [0.101, 10.075, 13.051], [3.933, 4.138, 12.156], [10.473, 7.84, 5.81], [5.292, 7.533, 6.074], [9.605, 1.288, 7.078], [10.063, 10.273, 6.697], [5.321, 0.427, 9.743], [0.107, 3.94, 6.359], [7.954, 8.522, 6.22], [10.096, 2.412, 5.97], [6.156, 6.417, 12.332], [0.425, 2.346, 21.047], [6.557, 6.159, 14.597], [1.936, 4.07, 22.816], [8.655, 0.569, 24.198], [4.554, 0.625, 20.518], [4.654, 7.575, 22.623], [3.408, 0.572, 24.208], [6.069, 2.321, 23.097], [5.941, 2.288, 20.914], [2.743, 6.62, 15.974], [9.125, 8.201, 17.245], [9.906, 4.074, 22.612], [8.614, 2.01, 20.11], [9.905, 0.572, 22.616], [4.704, 2.325, 24.574], [5.698, 9.334, 21.069], [4.654, 0.575, 22.62], [0.822, 5.822, 23.098], [5.6, 4.031, 19.077], [2.822, 5.061, 20.352], [8.733, 9.454, 20.451], [9.903, 7.573, 22.613], [1.935, 7.574, 22.818], [9.79, 9.939, 16.705], [9.953, 2.324, 24.572], [7.513, 9.322, 24.622], [7.512, 5.817, 24.627], [0.554, 0.96, 16.66], [6.069, 9.322, 23.1], [1.286, 1.768, 13.653], [3.444, 9.569, 19.945], [2.262, 2.322, 24.633], [1.674, 9.097, 19.105], [6.927, 2.497, 19.09], [10.334, 4.737, 16.598], [2.263, 9.322, 24.632], [2.395, 8.355, 17.227], [3.407, 7.572, 24.21], [7.184, 0.571, 22.806], [4.654, 4.079, 22.622], [1.934, 0.572, 22.82], [0.737, 9.269, 20.948], [0.822, 2.321, 23.101], [8.129, 7.34, 18.847], [4.574, 7.829, 20.509], [5.693, 6.073, 20.751], [9.954, 9.318, 24.572], [8.658, 7.568, 24.199], [9.666, 3.873, 20.431], [7.511, 2.319, 24.621], [7.056, 5.692, 19.187], [9.977, 0.514, 20.505], [0.821, 9.321, 23.101], [9.494, 7.613, 20.464], [7.185, 4.072, 22.807], [2.115, 5.281, 17.469], [7.184, 8.793, 16.869], [0.726, 1.049, 11.042], [7.181, 7.57, 22.814], [3.407, 4.071, 24.209], [9.953, 5.819, 24.569], [8.657, 4.069, 24.197], [2.572, 7.303, 19.953], [6.209, 1.827, 17.129], [4.704, 5.822, 24.584], [6.487, 5.775, 17.12], [2.261, 5.822, 24.629], [4.278, 3.824, 20.594], [0.407, 4.242, 18.948], [8.575, 5.701, 20.694], [4.706, 9.324, 24.578], [6.067, 5.819, 23.105], [5.097, 7.638, 16.136], [1.403, 2.826, 17.193], [2.105, 10.448, 16.065], [6.13, 0.404, 19.032], [0.992, 4.24, 17.539], [0.669, 0.363, 18.788], [5.753, 8.554, 17.205], [0.072, 7.876, 18.714], [9.566, 6.859, 15.913], [2.715, 8.366, 14.95], [4.365, 5.421, 15.704], [2.413, 9.133, 16.003], [5.028, 9.945, 16.937], [10.112, 2.039, 15.277], [8.174, 4.054, 18.835], [3.329, 2.163, 20.726], [0.723, 6.05, 20.901], [5.406, 7.973, 18.568], [1.994, 6.115, 20.36], [1.132, 6.013, 15.079], [0.194, 2.458, 14.137], [10.483, 5.881, 15.784], [5.289, 0.792, 17.754], [5.756, 6.074, 15.822]]}, "structure_after_r2SCAN": {"cell_angstrom": [10.5, 10.5, 30.0], "elements": "Si Si O O Si O Si O Si Si O O O O O O Si O O Si O O Si O O O O O Si O O O O Si O O Si Si O O Si O Si Si O O Si Si O O O O O O Si O O O O O O O Si O O Si O Si Si O O Si O O O Hf Hf O Hf Hf O Hf Hf O O O O O O Hf O O O O O O O O O Hf Hf O O O Hf Hf O O O Hf O O O O Hf O Hf O O Hf Hf O Hf Hf Hf Hf O O O O O Hf O Hf O O O O O Hf O O O Hf O O O O P O P O O O O B O O O O O O B O B B P P", "tags": "101011110001111000100001101100000001100111100011101010011100011000010001112212221112122122111221222121121112122221211122121121211122221121211122111111111111111111111111", "positions_angstrom": [[0.713, 4.303, 12.028], [3.743, 7.962, 6.407], [9.322, 7.882, 12.893], [6.683, 7.696, 8.302], [9.121, 6.527, 12.024], [1.188, 7.772, 9.759], [6.34, 9.607, 12.209], [2.714, 5.629, 9.463], [7.82, 4.75, 7.46], [2.595, 2.684, 7.736], [5.491, 1.182, 6.573], [2.79, 0.316, 12.568], [4.921, 5.411, 12.715], [5.374, 0.204, 12.961], [6.084, 9.798, 10.602], [7.615, 5.301, 8.978], [2.109, 6.927, 8.716], [10.08, 1.79, 8.572], [6.037, 6.644, 10.704], [6.416, 6.373, 9.186], [4.412, 10.348, 8.535], [3.906, 3.559, 8.055], [4.159, 0.345, 6.999], [7.896, 10.014, 12.518], [6.021, 8.087, 12.711], [9.396, 4.462, 7.296], [3.682, 1.678, 18.351], [4.216, 2.706, 12.858], [6.806, 7.455, 6.69], [1.114, 6.364, 7.584], [6.284, 1.548, 9.07], [2.072, 2.208, 9.172], [2.573, 7.153, 5.554], [4.028, 4.717, 9.176], [5.128, 5.672, 8.523], [0.342, 3.617, 10.581], [10.078, 8.073, 9.803], [6.64, 1.864, 7.504], [7.368, 5.939, 6.434], [2.333, 4.432, 12.29], [1.222, 0.703, 12.573], [10.516, 5.741, 12.15], [9.38, 9.384, 12.305], [9.496, 8.738, 6.762], [3.752, 9.564, 6.107], [1.523, 3.654, 7.063], [4.18, 1.142, 12.348], [0.602, 2.18, 9.83], [4.386, 4.051, 10.594], [0.493, 5.216, 5.367], [7.698, 5.88, 12.467], [6.892, 3.44, 7.227], [10.362, 3.588, 13.239], [9.544, 8.254, 8.323], [1.056, 6.641, 5.992], [9.132, 6.93, 10.451], [9.787, 9.37, 10.727], [4.357, 1.225, 10.755], [3.296, 7.754, 7.971], [2.926, 1.389, 6.846], [8.011, 1.134, 7.107], [0.092, 10.144, 13.066], [3.963, 4.178, 12.149], [10.473, 7.84, 5.81], [5.292, 7.533, 6.074], [9.605, 1.288, 7.078], [10.063, 10.273, 6.697], [5.313, 0.441, 9.738], [0.107, 3.94, 6.359], [7.954, 8.522, 6.22], [10.096, 2.412, 5.97], [6.158, 6.475, 12.323], [0.084, 2.821, 21.105], [6.408, 6.453, 14.717], [1.614, 4.548, 22.875], [8.333, 1.047, 24.257], [4.237, 1.086, 20.564], [4.332, 8.053, 22.682], [3.086, 1.049, 24.266], [5.747, 2.799, 23.156], [5.639, 2.748, 20.957], [2.496, 6.926, 15.992], [8.821, 8.605, 17.3], [9.584, 4.551, 22.671], [8.306, 2.444, 20.094], [9.583, 1.05, 22.675], [4.382, 2.803, 24.633], [5.368, 9.8, 21.131], [4.332, 1.053, 22.679], [0.5, 6.299, 23.157], [5.283, 4.482, 19.128], [2.494, 5.52, 20.396], [8.409, 9.899, 20.552], [9.581, 8.05, 22.672], [1.613, 8.051, 22.876], [9.425, 10.382, 16.842], [9.631, 2.802, 24.631], [7.191, 9.8, 24.68], [7.19, 6.295, 24.686], [0.258, 1.327, 16.768], [5.747, 9.799, 23.159], [1.237, 1.808, 13.759], [3.126, 10.031, 20.007], [1.94, 2.8, 24.692], [1.366, 9.549, 19.138], [6.602, 2.952, 19.107], [10.049, 5.099, 16.585], [1.941, 9.8, 24.691], [2.158, 8.547, 17.381], [3.085, 8.05, 24.268], [6.862, 1.049, 22.865], [4.332, 4.557, 22.681], [1.612, 1.05, 22.878], [0.43, 9.727, 21.007], [0.5, 2.799, 23.16], [7.825, 7.789, 18.918], [4.254, 8.296, 20.56], [5.364, 6.528, 20.831], [9.632, 9.796, 24.631], [8.336, 8.046, 24.258], [9.335, 4.333, 20.479], [7.189, 2.797, 24.68], [6.737, 6.154, 19.274], [9.645, 0.967, 20.561], [0.499, 9.799, 23.16], [9.184, 8.078, 20.53], [6.863, 4.549, 22.866], [1.833, 5.613, 17.483], [6.886, 9.179, 16.899], [0.708, 1.172, 11.102], [6.859, 8.047, 22.873], [3.085, 4.549, 24.267], [9.631, 6.297, 24.628], [8.335, 4.547, 24.256], [2.245, 7.777, 20.06], [5.903, 2.226, 17.158], [4.382, 6.3, 24.643], [6.193, 6.193, 17.228], [1.939, 6.3, 24.687], [3.963, 4.3, 20.648], [0.041, 4.798, 18.991], [8.245, 6.159, 20.782], [4.384, 9.802, 24.637], [5.745, 6.297, 23.164], [4.828, 8.003, 16.163], [1.0, 3.19, 17.384], [1.812, 10.701, 16.458], [5.82, 0.829, 19.084], [0.652, 4.643, 17.599], [0.335, 0.796, 18.891], [5.454, 8.945, 17.23], [-0.243, 8.341, 18.784], [9.386, 7.292, 15.992], [2.401, 8.745, 15.098], [4.15, 5.763, 15.726], [2.134, 9.401, 16.227], [4.731, 10.342, 16.981], [9.983, 2.312, 15.241], [7.846, 4.513, 18.917], [3.028, 2.636, 20.781], [0.405, 6.516, 20.978], [5.096, 8.396, 18.61], [1.674, 6.58, 20.432], [0.887, 6.345, 15.085], [0.148, 2.583, 14.096], [10.24, 6.266, 15.807], [4.987, 1.197, 17.796], [5.532, 6.427, 15.881]]}, "run_times": ["melt and quench of 2 cells with the learned potential PET-MAD, 64 runs (168 atoms): 2,124 to 6,098 s each on 4 vCPUs (AMD EPYC, Intel Xeon).", "r²SCAN relaxation, 128 runs (168 atoms): 118 to 1,279 s each on 16 vCPUs (AMD EPYC, Intel Xeon).", "HSE06 single point, 4 runs (168 atoms): 417 to 1,063 s each on 16 vCPUs (AMD EPYC, Intel Xeon)."]}